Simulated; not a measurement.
{"film": "amorphous Ta₂O₅", "guest": "Re", "method": "Plane-wave PAW DFT in our DFT code, at Γ, in fixed periodic cells with one added atom of the guest. Many starts were proposed by a learned potential, and r²SCAN found every structure here, with a cutoff of 330 eV, coarse grids and a held total spin. Energies are single points at those structures, with a free spin and the program's search for lower electronic states, in r²SCAN, r²SCAN+rVV10 and PBEsol at 570 eV, and in HSE06 and DD-PBE0 at 510 eV. (The cutoffs are smooth, and the program's warnings quote their upper ends, 10% higher.) Another method may prefer another site, spin or path than r²SCAN's. DD-PBE0 is PBE0 with 1/ε∞ of exact exchange, here 0.23. A full shell with a wide gap was tested for a magnetic state only in r²SCAN. There is no spin–orbit coupling, and no thermal or zero-point term. A cell's highest filled and lowest empty Kohn–Sham levels are given where they lie at the guest, shifted for its images, which can put them outside the gap.", "cells": "The film is modelled by 6 periodic cells, with no surface, which were chosen from 8 for a low energy and a wide gap. First the learned potential PET-MAD-S 1.6 quenched them from the melt at a median rate of about 70 K/ps, with springs to keep hot anions from pairing. r²SCAN, in an earlier build of our DFT code, then aged each by keeping whichever of over 100 local disturbances lowered it, and r²SCAN+rVV10 relaxed it to zero stress. This record uses 3 of them.", "check_against_measurements": "We found no measured energy of solution or charge level to check these against. Ten ions' bonds in silica, two silicate glasses and As₂Se₃ were a mean of 3.7% from those in X-ray absorption, and mostly too long, which missed our mark of 3%. The measured ions have compensating charges nearby, which these lack, and six are in a glass of another composition.", "known_errors": "Cells scatter by a median 0.14 eV, and in 10 trials another seed's first search moved the stablest energy by a mean of 0.15 eV (each about 6% of a typical one), and at worst by 0.65 eV. In cells four times as large, 9 energies at charge +1 moved by a mean of 0.02 eV (about 1%), 16 at +2 by 0.10 eV (2%), and 10 at higher charges by 0.25 eV (5%), and at worst by 0.53 eV. About a tenth of charged sites have a potential that is centred away from the guest, and can be further off. VASP's r²SCAN, at the same structures, differed from 21 energies of solution by a mean of 0.04 eV (1.5%). A search twice as hard found a site over 0.1 eV lower for 16 of 81 charges, and ended that much higher for 3. Real films have rarer and deeper sites, and other defects, than a few small cells do, and their density may differ.", "film_alone": {"atoms_in_a_cell": {"O": 75, "Ta": 30}, "density_g_per_cm3": 7.82, "r²SCAN_permittivity_at_Γ_as_a_median_of_three_cells": {"static": 22.33, "optical": 4.35}, "gap_at_Γ_eV": {"r²SCAN": 3.74, "r²SCAN+rVV10": 3.73, "PBEsol": 3.27, "HSE06": 4.81, "DD-PBE0": 5.39}}, "definitions": "An energy of solution is that of moving one atom from its own crystal (hcp Re, relaxed in each semilocal method on a dense mesh), or from the vacuum, to the lowest site found in a cell. Any electrons go to or from the middle of that method's gap. A real contact sets another Fermi level, and each eV higher adds the charge × 1 eV, so a negative energy needn't mean that the metal dissolves. A charge is the whole cell's, and needn't be the guest's oxidation state. Its images are corrected by Kumagai and Oba's scheme. Charges from 0 to +6 were tried. A learned potential relaxed over 100 starts in a cell, in its voids and its bonds, and at each charge r²SCAN relaxed the lowest few and some others. In cell 1 r²SCAN also started from low sites found there for Nb, Sn and Au. In cell 2 r²SCAN also started from low sites found there for Sb, Mo and Sn. In cell 3 r²SCAN also started from low sites found there for W, Sb and Sc. The guest replaces no atom, so a slow reaction with the film could end lower. A charge has values only if r²SCAN leaves no loose electron, hole or spin in the film in at least half of the cells, though the film's own bonds may take up or give a pair of electrons. A level under 0 or over the gap lies in a band. Two of the film's atoms count as bonded up to 0.33 Å over their covalent radii's sum, unless both are Si, Ge, B or P and they share two or more N, O or C neighbours. A bond is listed as broken or made only if their distance also changes by over 0.5 Å, and a metal's contacts with metals, Si or Ge aren't listed.", "stablest_charge_at_mid-gap": {"r²SCAN": "+5", "r²SCAN+rVV10": "+5", "PBEsol": "+6", "HSE06": "+5", "DD-PBE0": "+5"}, "references'_moments_μB": {"the_free_atom": 5.0}, "mean_charge_levels_over_the_valence_edge_eV": {"r²SCAN": {"+6/+5": 1.74, "+5/+4": 2.22, "+4/+3": 2.44, "+3/+2": 2.7, "+2/+1": 2.91}, "r²SCAN+rVV10": {"+6/+5": 1.73, "+5/+4": 2.22, "+4/+3": 2.43, "+3/+2": 2.7, "+2/+1": 2.89, "+1/0": 3.1}, "PBEsol": {"+6/+5": 1.69, "+5/+3": 2.05, "+3/+2": 2.23, "+2/+1": 2.66, "+1/0": 2.82}, "HSE06": {"+6/+5": 2.32, "+5/+4": 2.8, "+4/+3": 3.23, "+3/+2": 3.49, "+2/+1": 3.76, "+1/0": 3.9}, "DD-PBE0": {"+6/+5": 2.61, "+4/+3": 3.49, "+3/+2": 3.76, "+2/+1": 4.02, "+1/0": 4.18}}, "methods_agree_on": {"the_stablest_charge": false, "the_sign_from_its_crystal": false, "the_sign_from_the_free_atom": true}, "by_charge": {"0": {"mean_from_its_crystal_eV": {"r²SCAN": 3.89, "r²SCAN+rVV10": 3.78, "PBEsol": 3.88}, "mean_from_the_free_atom_eV": {"r²SCAN": -3.61, "r²SCAN+rVV10": -4.18, "PBEsol": -4.91, "HSE06": -2.74, "DD-PBE0": -2.79}, "r²SCAN_lowest_sites": {"cell 1": {"film's_bonds_changed": "none", "guest's_Bader_charge_e": 0.98, "cell's_moment_μB": 1.0, "guest's_Hirshfeld_moment_μB": 0.92, "highest_filled_level": {"over_the_film's_valence_edge_eV": 2.64, "share_on_the_guest": 0.51}}, "cell 2": {"from_its_crystal_eV": 4.23, "film's_bonds_changed": "none", "guest's_Bader_charge_e": 1.38, "cell's_moment_μB": 1.0}, "cell 3": {"from_its_crystal_eV": 3.59, "film's_bonds_changed": "none", "neighbours_Å": "O 2.04, O 2.08, O 2.12, O 2.16, Ta 2.57", "guest's_Bader_charge_e": 0.82, "cell's_moment_μB": 1.0, "guest's_Hirshfeld_moment_μB": 0.86, "highest_filled_level": {"over_the_film's_valence_edge_eV": 2.24, "share_on_the_guest": 0.59}}}}, "+3": {"mean_from_the_free_atom_eV": {"r²SCAN": -6.72, "r²SCAN+rVV10": -7.27, "PBEsol": -7.7, "HSE06": -6.66, "DD-PBE0": -6.66}, "r²SCAN_lowest_sites": {"cell 1": {"charge_correction_in_that_eV": 0.65, "film's_bonds_changed": "none", "guest's_Bader_charge_e": 2.01, "cell's_moment_μB": 2.0, "guest's_Hirshfeld_moment_μB": 1.58, "highest_filled_level": {"over_the_film's_valence_edge_eV": 1.34, "share_on_the_guest": 0.41}, "lowest_empty_level": {"over_the_film's_valence_edge_eV": 3.01, "share_on_the_guest": 0.46}}, "cell 2": {"from_its_crystal_eV": 0.87, "charge_correction_in_that_eV": 0.32, "film's_bonds_changed": {"broken": {"Ta–O": 4}, "made": {"Ta–O": 5}}, "guest's_Bader_charge_e": 1.97, "cell's_moment_μB": 2.0, "guest's_Hirshfeld_moment_μB": 1.51, "highest_filled_level": {"over_the_film's_valence_edge_eV": 1.69, "share_on_the_guest": 0.56}}, "cell 3": {"from_its_crystal_eV": 0.69, "charge_correction_in_that_eV": 0.47, "film's_bonds_changed": {"broken": {"Ta–O": 3}, "made": {"Ta–O": 4}}, "guest's_Bader_charge_e": 2.01, "cell's_moment_μB": 2.0, "guest's_Hirshfeld_moment_μB": 1.36, "highest_filled_level": {"over_the_film's_valence_edge_eV": 1.82, "share_on_the_guest": 0.49}, "lowest_empty_level": {"over_the_film's_valence_edge_eV": 2.91, "share_on_the_guest": 0.32}}}}, "+4": {"mean_from_its_crystal_eV": {"r²SCAN+rVV10": 0.13, "PBEsol": 0.75}, "mean_from_the_free_atom_eV": {"r²SCAN": -7.29, "r²SCAN+rVV10": -7.83, "PBEsol": -8.04, "HSE06": -7.48, "DD-PBE0": -7.45}, "r²SCAN_lowest_sites": {"cell 1": {"charge_correction_in_that_eV": 1.11, "film's_bonds_changed": "none", "neighbours_Å": "O 1.95, O 2.02, O 2.04, O 2.04, O 2.08, O 2.09", "guest's_Bader_charge_e": 2.3, "cell's_moment_μB": 3.0, "guest's_Hirshfeld_moment_μB": 2.18, "highest_filled_level": {"over_the_film's_valence_edge_eV": 0.79, "share_on_the_guest": 0.56}, "lowest_empty_level": {"over_the_film's_valence_edge_eV": 2.53, "share_on_the_guest": 0.42}}, "cell 2": {"from_its_crystal_eV": 0.41, "charge_correction_in_that_eV": 0.6, "film's_bonds_changed": {"broken": {"Ta–O": 4}, "made": {"Ta–O": 6}}, "guest's_Bader_charge_e": 2.27, "cell's_moment_μB": 3.0, "guest's_Hirshfeld_moment_μB": 2.14, "highest_filled_level": {"over_the_film's_valence_edge_eV": 1.32, "share_on_the_guest": 0.53}, "lowest_empty_level": {"over_the_film's_valence_edge_eV": 2.82, "share_on_the_guest": 0.37}}, "cell 3": {"from_its_crystal_eV": -0.49, "charge_correction_in_that_eV": 0.61, "film's_bonds_changed": {"broken": {"Ta–O": 8}, "made": {"Ta–O": 11}}, "guest's_Bader_charge_e": 2.29, "cell's_moment_μB": 3.0, "guest's_Hirshfeld_moment_μB": 2.09, "highest_filled_level": {"over_the_film's_valence_edge_eV": 1.88}}}}}, "doubts": ["Some of these results are doubtful; see the notes after them."], "notes_on_the_results": {"doubts": ["At charge 0 in cell 2, in r²SCAN, r²SCAN+rVV10, PBEsol, HSE06 and DD-PBE0, an electron lies in the film, away from the guest.", "At charge +1, the cells' sites rank quite differently in PBEsol than in r²SCAN, so the mean there is probably too high, and its levels unsure."]}, "run_times": ["the guest's starting places, by geometry alone, 3 runs: 5 to 9 s each on 4 vCPUs (AMD EPYC 9755).", "relaxations with a learned potential, and not DFT, 42 runs (106 atoms): 3 to 22 s each on one shared H100.", "relaxations at each charge, in r²SCAN at the searches' cutoff, in our DFT code, 3 runs (106 atoms): 334 to 402 s each on one H100.", "relaxations at each charge, in r²SCAN at the searches' cutoff, in our DFT code, 23 runs (106 atoms): 520 to 4,693 s each on 4 vCPUs (AMD EPYC 9755).", "single points in r²SCAN, then r²SCAN+rVV10, then PBEsol, with the search for lower states, in our DFT code, 24 runs (105 to 106 atoms): 105 to 741 s each on 8 vCPUs (AMD EPYC, AMD EPYC 9755).", "single points in HSE06, then DD-PBE0, with the search for lower states, in our DFT code, 3 runs (105 atoms): 15 to 18 s each on one H200.", "relaxations of the film with the guest taken out, in r²SCAN at the searches' cutoff, in our DFT code, 9 runs (105 atoms): 339 to 1,717 s each on 4 vCPUs (AMD EPYC 9755).", "single points in r²SCAN, with the search for lower states, in our DFT code, 7 runs (105 atoms): 219 to 679 s each on 8 vCPUs (AMD EPYC 9755).", "single points in HSE06, then DD-PBE0, with the search for lower states, in our DFT code, 21 runs (106 atoms): 32 to 54 s each on one H100.", "the free atom in r²SCAN, in our DFT code (1 atoms): 25 s on 8 vCPUs (AMD EPYC).", "the free atom in r²SCAN+rVV10, in our DFT code (1 atoms): 38 s on 8 vCPUs (AMD EPYC).", "the free atom in PBEsol, in our DFT code (1 atoms): 18 s on 8 vCPUs (AMD EPYC).", "the free atom in HSE06, in our DFT code (1 atoms): 29 s on 8 vCPUs (AMD EPYC).", "the free atom in DD-PBE0, in our DFT code (1 atoms): 44 s on 8 vCPUs (AMD EPYC 9755).", "the guest's own crystal, relaxed in r²SCAN, in our DFT code (2 atoms): 18 s on 8 vCPUs (AMD EPYC).", "the guest's own crystal, relaxed in r²SCAN+rVV10, in our DFT code (2 atoms): 19 s on 8 vCPUs (AMD EPYC).", "the guest's own crystal, relaxed in PBEsol, in our DFT code (2 atoms): 13 s on 8 vCPUs (AMD EPYC)."]}